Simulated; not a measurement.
{"formula": "K4U5O15(TeO3)2", "space_group": "P-1", "property": "Bader charges", "method": {"name": "r²SCAN, with Bader's analysis of the density", "program": "our DFT code", "known_error": "In our tests on over 100 crystals, our DFT code's and VASP's mean charges of an element differed by 0.01 e in the median, and by about 0.3 e at most, in perchlorates, where our DFT code's match a calculation with all the electrons."}, "notes": ["Sites are numbered by element in the order of the structure's list, and are given only where an element's atoms differ by 0.05 e or more.", "A Bader charge is not an oxidation state: in a salt it's usually smaller, and in an alloy it also counts how the atoms share the space.", "Our own script averages the atoms' charges, and gives any maximum of the density on a bond between two like atoms of a non-metal or metalloid to those atoms.", "The values leave out spin–orbit coupling.", "The remaining notes are on the crystal's structure and ground state.", "Where empty 5f levels set the gap, that in r²SCAN can be far narrower than a hybrid functional's, and we haven't tested it against measurement.", "With spin–orbit coupling a gap in r²SCAN is usually too narrow, so it needn't be nearer the real one than the gap without."], "caution": "The crystal's structure or ground state is in some doubt; see the notes after the results.", "structure": {"cell": {"a": 6.952, "b": 7.137, "c": 11.455, "alpha": 99.78, "beta": 94.39, "gamma": 100.15}, "sites": [["K", "2i", 0.3017, 0.1604, 0.7332], ["K", "2i", 0.4379, 0.7059, 0.9157], ["U", "1a", 0, 0, 0], ["U", "2i", 0.126, 0.5696, 0.1803], ["U", "2i", 0.2241, 0.1242, 0.3153], ["Te", "2i", 0.3189, 0.6821, 0.4846], ["O", "1c", 0, 0.5, 0], ["O", "2i", 0.0089, 0.8707, 0.6235], ["O", "2i", 0.0832, 0.8755, 0.1625], ["O", "2i", 0.1164, 0.4738, 0.7649], ["O", "2i", 0.1319, 0.2468, 0.1514], ["O", "2i", 0.2367, 0.8249, 0.3738], ["O", "2i", 0.2477, 0.0089, 0.9513], ["O", "2i", 0.2926, 0.4715, 0.3571], ["O", "2i", 0.3765, 0.6163, 0.1331], ["O", "2i", 0.4115, 0.2292, 0.5094], ["O", "2i", 0.468, 0.1231, 0.266]], "relaxed_in": "r²SCAN", "starting_structure": "a calculated one from the Materials Project"}, "values": {"mean_charges_e": {"K": 0.88, "U": 3.04, "Te": 2.37, "O": -1.12}, "charges_of_unlike_sites_e": {"O1": -1.16, "O2": -0.98, "O3": -1.19, "O4": -1.01, "O5": -1.18, "O6": -1.24, "O7": -1.03, "O8": -1.24, "O9": -1.05, "O10": -1.21, "O11": -1.01}, "mean_basin_volumes_Å3": {"K": 19.8, "U": 14.4, "Te": 22.6, "O": 16.5}}, "ground_state": {"method": "r²SCAN", "program": "our DFT code", "energy_above_hull_meV_per_atom": 0, "magnetic_order": "none"}, "notes_on_the_results": {"notes": ["The remaining notes are on the crystal's structure and ground state.", "The ground state's band edges weren't searched for again with spin–orbit coupling, so its gap with that may be too wide."]}, "run_times": {"this_property": ["Our DFT code, r²SCAN single point with Bader charges (32 atoms, 80 k-points): 90 s on 16 vCPUs (AMD EPYC)."]}}